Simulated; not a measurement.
{"series": "A free film of a compound in the phase rutile (P4₂/mnm) with (110) faces, 4 layers of cations thick, at its crystal's own lattice, bare", "what_changes": "the compound", "about": "These values are gathered from the members' own records, and the series may have further members that aren't given here. A pair of members is compared in the methods that have both. The methods disagree on it if two put it in opposite orders, each by more than any stated margin, and it's otherwise too close to tell if one is within that margin. Signs are counted likewise. A percentage is null where the mean size is within the margin. Agreement between methods doesn't show that they're right.", "quantities": [{"quantity": "the mean surface energy of its two faces, in J/m²", "methods_and_checks": ["Single points, in VASP unless another code is named, on r²SCAN+rVV10 structures that the learned potential PET-MAD searched, at 0 K with static nuclei. One-shot HSE06 is HSE06's energy and levels on r²SCAN+rVV10's orbitals, without self-consistency. r²SCAN+rVV10's bare surface energies, as means over Wulff shapes, against 17 measured on oxides, nearly all by calorimetry on powders: 28% off on average (our mark is 25%), and 7 are too large in size; the changes between them are 79% off (mark 50%), and 37 of 49 go the right way. This missed our marks. The measurements disagree too: monoclinic ZrO2 has 3.45 J/m² by its heat of solution (Radha et al., 2009), and 1.93 by that of adsorbing water (Drazin and Castro, 2015). r²SCAN+rVV10's shifts of the outer atoms, against 18 from diffraction on TiO2, Al2O3, MgO and ZnO: 64% off on average (our mark is 40%), and 12 are too large in size; 16 of 18 have the right sign. This missed our marks. A search with twice the effort, from another seed, found a lower form, by over 0.02 J/m², in 0 of 40 bare films that keep their phase. The largest gain was 0.00 J/m², or 0% of their mean surface energy. The records give the forms so found, but a film with no such start may have missed as much."], "members": [{"member": "TiO2", "r²SCAN+rVV10": 0.834, "r²SCAN": 0.597, "PBEsol": 0.523, "LDA": 0.771, "one-shot HSE06": 0.463, "HSE06": 0.478}, {"member": "SnO2", "r²SCAN+rVV10": 1.516, "r²SCAN": 1.304, "PBEsol": 1.137, "LDA": 1.346, "one-shot HSE06": 1.215}, {"member": "GeO2", "r²SCAN+rVV10": 1.423, "r²SCAN": 1.157, "PBEsol": 0.999, "LDA": 1.276, "one-shot HSE06": 1.027}], "agreement": {"margin": 0.02, "all methods": {"on_each_member's_sign": {"agree": 3, "disagree": 0}, "on_each_pair's_order": {"agree": 3, "disagree": 0}}, "r²SCAN against r²SCAN+rVV10": {"on_each_member's_sign": {"agree": 3, "disagree": 0}, "on_each_pair's_order": {"agree": 3, "disagree": 0}, "mean_difference": -0.238, "mean_absolute_difference_as_percent_of_the_mean_size": 19.0, "mean_absolute_difference_in_changes_between_members_as_percent_of_their_mean_size": 7.9}, "PBEsol against r²SCAN+rVV10": {"on_each_member's_sign": {"agree": 3, "disagree": 0}, "on_each_pair's_order": {"agree": 3, "disagree": 0}, "mean_difference": -0.371, "mean_absolute_difference_as_percent_of_the_mean_size": 29.5, "mean_absolute_difference_in_changes_between_members_as_percent_of_their_mean_size": 16.6}, "LDA against r²SCAN+rVV10": {"on_each_member's_sign": {"agree": 3, "disagree": 0}, "on_each_pair's_order": {"agree": 3, "disagree": 0}, "mean_difference": -0.127, "mean_absolute_difference_as_percent_of_the_mean_size": 10.1, "mean_absolute_difference_in_changes_between_members_as_percent_of_their_mean_size": 15.7}, "one-shot HSE06 against r²SCAN+rVV10": {"on_each_member's_sign": {"agree": 3, "disagree": 0}, "on_each_pair's_order": {"agree": 3, "disagree": 0}, "mean_difference": -0.356, "mean_absolute_difference_as_percent_of_the_mean_size": 28.3, "mean_absolute_difference_in_changes_between_members_as_percent_of_their_mean_size": 13.9}}}, {"quantity": "the film's energy over the compound's usual crystal, in meV per cation", "methods_and_checks": ["Single points, in VASP unless another code is named, on r²SCAN+rVV10 structures that the learned potential PET-MAD searched, at 0 K with static nuclei. One-shot HSE06 is HSE06's energy and levels on r²SCAN+rVV10's orbitals, without self-consistency. r²SCAN+rVV10's bare surface energies, as means over Wulff shapes, against 17 measured on oxides, nearly all by calorimetry on powders: 28% off on average (our mark is 25%), and 7 are too large in size; the changes between them are 79% off (mark 50%), and 37 of 49 go the right way. This missed our marks. The measurements disagree too: monoclinic ZrO2 has 3.45 J/m² by its heat of solution (Radha et al., 2009), and 1.93 by that of adsorbing water (Drazin and Castro, 2015). r²SCAN+rVV10's shifts of the outer atoms, against 18 from diffraction on TiO2, Al2O3, MgO and ZnO: 64% off on average (our mark is 40%), and 12 are too large in size; 16 of 18 have the right sign. This missed our marks. A search with twice the effort, from another seed, found a lower form, by over 0.02 J/m², in 0 of 40 bare films that keep their phase. The largest gain was 0.00 J/m², or 0% of their mean surface energy. The records give the forms so found, but a film with no such start may have missed as much."], "members": [{"member": "TiO2", "r²SCAN+rVV10": 248.9, "r²SCAN": 178.2, "PBEsol": 156.2, "LDA": 230.0, "one-shot HSE06": 138.1, "HSE06": 142.5}, {"member": "SnO2", "r²SCAN+rVV10": 508.3, "r²SCAN": 437.2, "PBEsol": 381.1, "LDA": 451.4, "one-shot HSE06": 407.6}, {"member": "GeO2", "r²SCAN+rVV10": 397.5, "r²SCAN": 323.3, "PBEsol": 279.1, "LDA": 356.6, "one-shot HSE06": 286.9}], "agreement": {"margin": 3.0, "all methods": {"on_each_member's_sign": {"agree": 3, "disagree": 0}, "on_each_pair's_order": {"agree": 3, "disagree": 0}}, "r²SCAN against r²SCAN+rVV10": {"on_each_member's_sign": {"agree": 3, "disagree": 0}, "on_each_pair's_order": {"agree": 3, "disagree": 0}, "mean_difference": -72.0, "mean_absolute_difference_as_percent_of_the_mean_size": 18.7, "mean_absolute_difference_in_changes_between_members_as_percent_of_their_mean_size": 1.3}, "PBEsol against r²SCAN+rVV10": {"on_each_member's_sign": {"agree": 3, "disagree": 0}, "on_each_pair's_order": {"agree": 3, "disagree": 0}, "mean_difference": -113.0, "mean_absolute_difference_as_percent_of_the_mean_size": 29.3, "mean_absolute_difference_in_changes_between_members_as_percent_of_their_mean_size": 13.3}, "LDA against r²SCAN+rVV10": {"on_each_member's_sign": {"agree": 3, "disagree": 0}, "on_each_pair's_order": {"agree": 3, "disagree": 0}, "mean_difference": -38.9, "mean_absolute_difference_as_percent_of_the_mean_size": 10.1, "mean_absolute_difference_in_changes_between_members_as_percent_of_their_mean_size": 14.6}, "one-shot HSE06 against r²SCAN+rVV10": {"on_each_member's_sign": {"agree": 3, "disagree": 0}, "on_each_pair's_order": {"agree": 3, "disagree": 0}, "mean_difference": -107.0, "mean_absolute_difference_as_percent_of_the_mean_size": 27.9, "mean_absolute_difference_in_changes_between_members_as_percent_of_their_mean_size": 3.9}}}, {"quantity": "the film's gap, in eV", "methods_and_checks": ["Single points, in VASP unless another code is named, on r²SCAN+rVV10 structures that the learned potential PET-MAD searched, at 0 K with static nuclei. One-shot HSE06 is HSE06's energy and levels on r²SCAN+rVV10's orbitals, without self-consistency. The crystals' ionisation energies in HSE06, one-shot or self-consistent, against 9 from photoemission on oxides and GaN: 7% off on average (our mark is 10%), and 3 are too large in size; the changes between them are 71% off (mark 50%), and 24 of 27 go the right way. This missed our marks. A search with twice the effort, from another seed, found a lower form, by over 0.02 J/m², in 0 of 40 bare films that keep their phase. The largest gain was 0.00 J/m², or 0% of their mean surface energy. The records give the forms so found, but a film with no such start may have missed as much. One-shot gaps are wider than self-consistent ones by 10% in TiO2, 32% in CeO2, and within 5% of them in our other compounds that had both."], "members": [{"member": "TiO2", "r²SCAN+rVV10": 2.47, "one-shot HSE06": 4.07, "HSE06": 3.65}, {"member": "SnO2", "r²SCAN+rVV10": 1.41, "one-shot HSE06": 2.44}, {"member": "GeO2", "r²SCAN+rVV10": 2.2, "one-shot HSE06": 3.38}], "agreement": {"margin": 0.05, "all methods": {"on_each_member's_sign": {"agree": 3, "disagree": 0}, "on_each_pair's_order": {"agree": 3, "disagree": 0}}, "one-shot HSE06 against r²SCAN+rVV10": {"on_each_member's_sign": {"agree": 3, "disagree": 0}, "on_each_pair's_order": {"agree": 3, "disagree": 0}, "mean_difference": 1.27, "mean_absolute_difference_as_percent_of_the_mean_size": 62.7, "mean_absolute_difference_in_changes_between_members_as_percent_of_their_mean_size": 53.8}}}, {"quantity": "the crystal's ionisation energy through the film's faces, as their mean, in eV", "methods_and_checks": ["Single points, in VASP unless another code is named, on r²SCAN+rVV10 structures that the learned potential PET-MAD searched, at 0 K with static nuclei. One-shot HSE06 is HSE06's energy and levels on r²SCAN+rVV10's orbitals, without self-consistency. The crystals' ionisation energies in HSE06, one-shot or self-consistent, against 9 from photoemission on oxides and GaN: 7% off on average (our mark is 10%), and 3 are too large in size; the changes between them are 71% off (mark 50%), and 24 of 27 go the right way. This missed our marks. A search with twice the effort, from another seed, found a lower form, by over 0.02 J/m², in 0 of 40 bare films that keep their phase. The largest gain was 0.00 J/m², or 0% of their mean surface energy. The records give the forms so found, but a film with no such start may have missed as much. One-shot gaps are wider than self-consistent ones by 10% in TiO2, 32% in CeO2, and within 5% of them in our other compounds that had both."], "members": [{"member": "TiO2", "r²SCAN+rVV10": 7.47, "one-shot HSE06": 8.15, "HSE06": 8.21}, {"member": "SnO2", "r²SCAN+rVV10": 8.32, "one-shot HSE06": 9.19}, {"member": "GeO2", "r²SCAN+rVV10": 8.54, "one-shot HSE06": 9.43}], "agreement": {"margin": 0.05, "all methods": {"on_each_member's_sign": {"agree": 3, "disagree": 0}, "on_each_pair's_order": {"agree": 3, "disagree": 0}}, "one-shot HSE06 against r²SCAN+rVV10": {"on_each_member's_sign": {"agree": 3, "disagree": 0}, "on_each_pair's_order": {"agree": 3, "disagree": 0}, "mean_difference": 0.813, "mean_absolute_difference_as_percent_of_the_mean_size": 10.0, "mean_absolute_difference_in_changes_between_members_as_percent_of_their_mean_size": 19.6}}}, {"quantity": "the mean surface stress, in N/m", "methods_and_checks": ["Single points, in VASP unless another code is named, on r²SCAN+rVV10 structures that the learned potential PET-MAD searched, at 0 K with static nuclei. One-shot HSE06 is HSE06's energy and levels on r²SCAN+rVV10's orbitals, without self-consistency. It hasn't been checked against measurements. A search with twice the effort, from another seed, found a lower form, by over 0.02 J/m², in 0 of 40 bare films that keep their phase. The largest gain was 0.00 J/m², or 0% of their mean surface energy. The records give the forms so found, but a film with no such start may have missed as much."], "members": [{"member": "TiO2", "r²SCAN+rVV10": 1.91}, {"member": "SnO2", "r²SCAN+rVV10": 1.15}, {"member": "GeO2", "r²SCAN+rVV10": 1.78}]}]}